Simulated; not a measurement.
{"formula": "La2Sc3Si4", "space_group": "Pnma", "property": "electric field gradients and quadrupole couplings", "method": {"name": "r²SCAN", "program": "dft", "known_error": "In our tests on 74 crystals, 83 quadrupole couplings of various elements lay typically 10% from the measured ones, and within 25% four times in five, though small ones can be far off."}, "notes": ["The gradients are for atoms at rest. Vzz is the tensor's principal value of largest size. A coupling is the size of eQVzz/h, for the isotope's tabulated quadrupole moment Q (Stone, IAEA, INDC(NDS)-0833, 2021). A site's number counts its element's sites in the structure's order."], "caution": "Some of these results are doubtful; see the notes after them.", "values": {"sites": {"La": {"Vzz_1e21_V_per_m2": 10.5, "asymmetry": 0.49, "isotope": "139La", "quadrupole_coupling_size_MHz": 52.5, "highest_NQR_line_MHz": 11.0}, "Sc1": {"Vzz_1e21_V_per_m2": -2.48, "asymmetry": 0.57, "Vzz_axis": "towards a neighbouring Si", "isotope": "45Sc", "quadrupole_coupling_size_MHz": 13.2, "highest_NQR_line_MHz": 2.73}, "Sc2": {"Vzz_1e21_V_per_m2": -0.98, "asymmetry": 0.57, "Vzz_axis": "at 48° to its shortest bond (to Si)", "isotope": "45Sc", "quadrupole_coupling_size_MHz": 5.21, "highest_NQR_line_MHz": 1.08}, "Si1": {"Vzz_1e21_V_per_m2": 3.6, "asymmetry": 0.31}, "Si2": {"Vzz_1e21_V_per_m2": 2.52, "asymmetry": 0.19}, "Si3": {"Vzz_1e21_V_per_m2": 3.22, "asymmetry": 0.43}}}, "structure": {"cell": {"a": 7.308, "b": 14.327, "c": 7.635}, "sites": [["La", "8d", 0.012, 0.098, 0.1716], ["Sc", "4c", 0.3413, 0.25, 0.9953], ["Sc", "8d", 0.1718, 0.1258, 0.6747], ["Si", "4c", 0.2099, 0.25, 0.3863], ["Si", "4c", 0.4681, 0.25, 0.6295], ["Si", "8d", 0.1491, 0.5398, 0.463]], "relaxed_in": "r²SCAN", "starting_structure": "a guess, made by putting other elements into another crystal's structure, and relaxing or resizing it with learned potentials"}, "ground_state": {"method": "r²SCAN", "program": "dft", "energy_above_hull_meV_per_atom": 0, "magnetic_order": "none"}, "notes_on_the_results": {"notes": ["At La, Si1, Si2 and Si3, a coarser mesh of k-points may change the gradient by up to a quarter, or by 0.04 × 10²¹ V/m² where it is small."]}, "run_times": {"this_property": ["r²SCAN single point with electric field gradients, 2 runs (36 atoms): 15 s (64 k-points) and 19 s (144 k-points) on 16 vCPUs (AMD EPYC)."]}}